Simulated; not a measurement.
{"formula": "Y3BiO7", "space_group": "Cmcm", "property": "refractive index and optical absorption", "method": {"name": "r²SCAN by independent particles, moved to HSE06's gap, without excitons, local fields, phonons or spin–orbit coupling", "program": "dft", "known_error": "In our tests on 54 crystals with direct gaps over 1.2 eV, it missed the refractive index measured below the gap by 3% on average, while Abbe numbers were about a quarter too high, and absorption near the edge was often only half the measured."}, "notes": ["If p, d or f levels of Bi form a band edge, spin–orbit coupling mixes them, which can brighten a weak or forbidden transition, though not one that parity forbids, and can shrink the spread between polarisations.", "The onsets share the error of HSE06's gap. In our tests on 150 semiconductors to which it gave 1 to 4 eV, HSE06 missed the measured gap by 0.3 eV on average, and was up to about 1 eV too narrow in ionic ones.", "The remaining notes are on the crystal's structure and ground state.", "The gap in r²SCAN is typically 20 to 30% too narrow, by our tests."], "caution": "The crystal's structure or ground state is in some doubt; see the notes after the results.", "structure": {"cell": {"a": 7.518, "b": 10.638, "c": 7.605}, "sites": [["Y", "4a", 0, 0, 0], ["Y", "8g", 0.2339, 0.2644, 0.25], ["Bi", "4b", 0, 0.5, 0], ["O", "4c", 0, 0.1372, 0.25], ["O", "4c", 0, 0.4169, 0.25], ["O", "4c", 0, 0.8689, 0.25], ["O", "16h", 0.2073, 0.3736, 0.53]], "relaxed_in": "r²SCAN", "starting_structure": "a calculated one from the Alexandria database"}, "values": {"refractive_index_at_long_wavelengths": 2.04, "electronic_permittivity": 4.17, "refractive_index_at_589_nm": 2.11, "refractive_index_at_589_nm_by_polarisation": {"along a": 2.14, "along b": 2.12, "along c": 2.07}, "birefringence_at_long_wavelengths": 0.067, "birefringence_at_589_nm": 0.075, "abbe_number": 19, "onset_of_direct_absorption_at_1_per_μm_eV": 3.23, "onset_above_band_gap_eV": 0.35, "onset_of_direct_absorption_at_10_per_μm_eV": 3.86, "direct_absorption_at_589_nm_per_μm": 0, "efficiency_of_an_ideal_solar_cell_0.5_μm_thick_by_direct_absorption_percent": 2.4}, "ground_state": {"method": "r²SCAN", "program": "dft", "energy_above_hull_meV_per_atom": 11, "magnetic_order": "none"}, "notes_on_the_results": {"notes": ["Every transition is moved up by 0.96 eV, which makes the least direct gap 3.11 eV, as in HSE06. The band gap in HSE06 is 2.88 eV, and without phonons nothing is absorbed between the two.", "The transition across r²SCAN's least direct gap, at Γ, is forbidden or nearly so: its Kane energy 2|p|²/m is under 0.01 eV. The first transition at that point whose mean Kane energy is 1 eV or more lies 0.20 eV higher.", "Some polarisation reaches 1 per μm at 3.17 eV, and at 3.48 eV all of them do, a spread of 0.31 eV. By axis, it is first reached at 3.17 eV along a, 3.48 eV along b and 3.31 eV along c.", "Up to 10 eV, the mean ε₂, smoothed, has peaks of 1.9 at 4.2 eV, 2.2 at 5.1 eV and 5.4 at 8.4 eV.", "Sunlight (AM1.5G) offers 2.6 mA/cm² above the band gap of 2.88 eV, of which a film 500 nm thick on a mirror, with no reflection at its front, absorbs 1.0 by direct transitions. With only the radiative loss of a perfect absorber with that gap, a film's efficiency would be 2.4%.", "The remaining notes are on the crystal's structure and ground state.", "The crystal lies 11 meV per atom above another structure of this formula, one built by analogy with a form of Tb₃SbO₇, in space group P-1."]}, "run_times": {"this_property": ["HSE06 single point with band energies (22 atoms, 45 k-points, bands at 1 k-point): 32 s on 16 vCPUs (AMD EPYC).", "r²SCAN single point with independent-particle optics, 2 runs (22 atoms, 60 k-points): 17 s (1 k-point for the optics, 62 empty bands) and 8.2 min (96 empty bands) on 4 vCPUs (AMD EPYC).", "Together these used 43 vCPU-minutes."]}}